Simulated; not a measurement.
{"formula": "CaScPt", "space_group": "P4/nmm", "property": "electric field gradients and quadrupole couplings", "method": {"name": "r²SCAN", "program": "dft", "known_error": "These runs use's own PAW data, which differ from the ground state's."}, "notes": ["The gradients are for atoms at rest. Vzz is the tensor's principal value of largest size. A coupling is the size of eQVzz/h, for the isotope's tabulated quadrupole moment Q (Stone, IAEA, INDC(NDS)-0833, 2021).", "Spin–orbit coupling is left out, which can move the gradients at and beside Pt. In our tests it moved some heavy elements' by next to nothing, and Bi's in Bi₂Se₃ by over half.", "We haven't compared a gradient at Pt with measurement, so the known error doesn't cover it."], "caution": "Some of these results are doubtful; see the notes after them.", "values": {"sites": {"Ca": {"Vzz_1e21_V_per_m2": -1.03, "asymmetry": 0.0, "isotope": "43Ca", "quadrupole_coupling_size_MHz": 1.02, "highest_NQR_line_MHz": 0.218}, "Sc": {"Vzz_1e21_V_per_m2": 1.11, "asymmetry": 0.0, "isotope": "45Sc", "quadrupole_coupling_size_MHz": 5.9, "highest_NQR_line_MHz": 1.26}, "Pt": {"Vzz_1e21_V_per_m2": -15.6, "asymmetry": 0.0, "Vzz_axis": "along c"}}}, "structure": {"origin_choice": 2, "cell": {"a": 4.458, "c": 7.43}, "sites": [["Ca", "2c", 0.25, 0.25, 0.3669], ["Sc", "2a", 0.75, 0.25, 0], ["Pt", "2c", 0.25, 0.25, 0.7937]], "relaxed_in": "r²SCAN", "starting_structure": "a calculated one from the Alexandria database"}, "ground_state": {"method": "r²SCAN", "program": "dft", "energy_above_hull_meV_per_atom": 15, "magnetic_order": "none"}, "notes_on_the_results": {"notes": ["By Löwdin's projections in the DFT code, Pt's d orbitals hold 9.08 electrons, and dxy + dx²−y² − (dxz + dyz)/2 − dz² is −0.02, with z along the axis of Vzz. These counts move charge from anions to cations, so they compare only between sites with like neighbours, and to about 0.03 electron. A positive imbalance makes Vzz more positive, but uneven p orbitals, which aren't counted, often outweigh it.", "The gradient at Pt is what is left of large parts that cancel.", "At Ca and Sc, a coarser mesh of k-points may change the gradient by up to a quarter, or by 0.04 × 10²¹ V/m² where it is small.", "The remaining notes are on the crystal's structure and ground state.", "The crystal lies 15 meV per atom above another structure of this formula, one built by analogy with a form of CaMgPd, in space group Pnma."]}, "run_times": {"this_property": ["r²SCAN single point with electric field gradients (6 atoms, 2,592 k-points): 34 s on 4 vCPUs (Intel Xeon).", "r²SCAN single point with electric field gradients on a coarser k-mesh as a check (6 atoms, 1,176 k-points): 38 s on 4 vCPUs (Intel Xeon).", "r²SCAN single point (6 atoms, 576 k-points): 13 s on 4 vCPUs (AMD EPYC).", "Together these used 5.7 vCPU-minutes."]}}